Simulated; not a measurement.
{"formula": "FrRbI2", "space_group": "R-3m", "property": "refractive index and optical absorption", "method": {"name": "r²SCAN+rVV10 by independent particles, moved to HSE06's gap, without excitons, local fields, phonons or spin–orbit coupling", "program": "dft", "known_error": "In our tests on 54 crystals with direct gaps over 1.2 eV, it missed the refractive index measured below the gap by 3% on average, while Abbe numbers were about a quarter too high, and absorption near the edge was often only half the measured."}, "notes": ["The onsets rest on HSE06's gap, which is too narrow in such halides, and leave out excitons, which lower a real edge and so take back part of that error. In our tests on five, that gap lay from 1.5 eV under the measured edge of absorption to 0.3 above it.", "The remaining notes are on the crystal's structure and ground state.", "Nearly all the compounds of Fr from which the hull is built are copies of like elements' compounds, so a missing competing phase is likelier than usual.", "The gap of a halide in r²SCAN+rVV10 is typically 25 to 35% too narrow, by our tests.", "With spin–orbit coupling a gap in r²SCAN+rVV10 is usually too narrow, so it needn't be nearer the real one than the gap without."], "caution": "Some of these results are doubtful; see the notes after them.", "values": {"refractive_index_at_long_wavelengths": 1.71, "electronic_permittivity": 2.94, "refractive_index_at_589_nm": 1.75, "refractive_index_at_589_nm_by_polarisation": {"across c": 1.75, "along c": 1.76}, "birefringence_at_long_wavelengths": 0.005, "birefringence_at_589_nm": 0.006, "abbe_number": 27, "onset_of_direct_absorption_at_1_per_μm_eV": 4.72, "onset_above_band_gap_eV": 0.02, "onset_of_direct_absorption_at_10_per_μm_eV": 5.48, "direct_absorption_at_589_nm_per_μm": 0, "efficiency_of_an_ideal_solar_cell_0.5_μm_thick_by_direct_absorption_percent": 0.0}, "structure": {"cell": {"a": 5.316, "c": 26.447}, "sites": [["Fr", "3a", 0, 0, 0], ["Rb", "3b", 0, 0, 0.5], ["I", "6c", 0, 0, 0.243]], "relaxed_in": "r²SCAN+rVV10", "starting_structure": "a guess, made by putting other elements into another crystal's structure, with its cell estimated from like compounds, by learned potentials and a fit to DFT's volumes"}, "ground_state": {"method": "r²SCAN+rVV10", "program": "dft", "energy_above_hull_meV_per_atom": 32, "magnetic_order": "none"}, "notes_on_the_results": {"notes": ["Every transition is moved up by 0.53 eV, which makes the least direct gap 4.69 eV, as in HSE06. That is also its band gap.", "The transition across r²SCAN+rVV10's least direct gap, at Γ, is allowed: its Kane energy 2|p|²/m is 7.28 eV, as a mean over polarisations (7.0 across c and 7.9 along c). That is summed over the 3 transitions within about 0.03 eV of the lowest.", "The polarisations' onsets lie close together: their spread, from where one reaches 1 per μm to where all do, is 0.02 eV.", "Up to 12 eV, the mean ε₂, smoothed by 0.1 eV, has peaks of 4.6 at 7.1 eV and 4.9 at 8.6 eV.", "Spin–orbit coupling, which is left out, narrows the least direct gap by 0.36 eV, and may move the onsets by as much."]}, "run_times": {"this_property": ["HSE06 single point with band energies (4 atoms, 36 k-points, bands at 2 k-points): 17 s on 16 vCPUs (Intel Xeon).", "r²SCAN+rVV10 single point with independent-particle optics, 2 runs (4 atoms, 108 k-points): 28 s (1 k-point for the optics, 16 empty bands) and 3.7 min (36 empty bands, k·p interpolation between the k-points) on 4 vCPUs (Intel Xeon).", "Together these used 21 vCPU-minutes."]}}